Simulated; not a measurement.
{"formula": "MnFeV4O12", "space_group": "C2", "property": "surface energy and band edges", "of": {"face": "(1 1 0)", "terminations": ["O (out of VO), with V (out of VO) at 1.49 Å and O at 1.63 Å beneath it as cut", "O (out of VO), with V (out of VO) at 1.47 Å and 2 O at 1.63 Å beneath it as cut"]}, "method": {"name": "r²SCAN+U (U = 1.7 eV on Mn, 2.5 eV on Fe and 1 eV on V) on a slab", "program": "dft"}, "notes": ["The cut isn't flat, but goes round some atoms.", "The cut breaks 2.6 Fe–O (2.06 Å) and 2.6 Mn–O (2.08 Å) bonds per nm², for the two new faces together.", "The slab's two sides differ, so its energy and stress are their means, and any pair of numbers is in the order of the terminations.", "In the slab's middle, the orbitals that have a U started from the crystal's own filling. Near its faces they went on from a thinner slab's, which had started from that too. The free atoms were slightly shaken. The outer ions' other fillings weren't searched, and one may lie lower.", "The slab is bare and stoichiometric. A learned potential (PET-OMat) chose its cut and starting positions, from which r²SCAN+U relaxed it, with its middle held.", "The remaining notes are on the crystal's structure and ground state.", "In our tests on oxides, the gap in r²SCAN with a U missed measured ones by 0.5 eV on average, and was about as often too wide as too narrow.", "r²SCAN+U can choose the wrong magnetic order, or give one to a crystal that really has none."], "caution": "Some of these results are doubtful; see the notes after them.", "structure": {"cell": {"a": 10.046, "b": 9.096, "c": 5.819, "beta": 110.56}, "sites": [["Mn", "2a", 0, -0.0004, 0], ["Fe", "2b", 0, 0.8239, 0.5], ["V", "4c", 0.2008, 0.5004, 0.4911], ["V", "4c", 0.2025, 0.3221, 0.9941], ["O", "4c", 0.1189, 0.8346, 0.8891], ["O", "4c", 0.1198, 0.9904, 0.399], ["O", "4c", 0.1374, 0.4165, 0.1986], ["O", "4c", 0.1404, 0.4039, 0.6992], ["O", "4c", 0.1437, 0.6714, 0.4689], ["O", "4c", 0.1508, 0.1493, 0.9745]], "relaxed_in": "r²SCAN+U (U = 1.7 eV on Mn, 2.5 eV on Fe and 1 eV on V)", "starting_structure": "a calculated one from the Materials Project", "slab": {"atoms": 54, "thickness_A": 19.6, "surface_cell": {"a": 5.82, "b": 6.78, "gamma": 74.9}}}, "values": {"mean_surface_energy_J_per_m2": null, "ionisation_energy_eV": null, "electron_affinity_eV": null}, "ground_state": {"method": "r²SCAN+U", "program": "dft", "energy_above_hull_meV_per_atom": 8, "magnetic_order": "ferromagnetic"}, "notes_on_the_results": {"notes": ["The slab, or the cell that it's set against, may not have kept the crystal's state of spins and orbitals. So its figures are unreliable, and none is given as a value."], "on_the_method": {"known_error": "None applies, since it gives no value."}}, "run_times": {"this_property": ["The learned potential PET-OMat, first guess at the structure, which DFT may not use (18 atoms): 11 s on 4 vCPUs (AMD EPYC).", "The learned potential PET-OMat, screening and relaxations of candidate slabs, 3 runs (at most 96 atoms): from 61 s (1 face) to 5.8 min (14 faces) on 16 vCPUs (Intel Xeon), summing to 8.0 min.", "r²SCAN+U single point, 10 runs (spin-polarised): from 11 s (18 atoms, 72 k-points) to 8.7 min (90 atoms, 12 k-points, cell with vacuum) on 16 vCPUs, summing to 18 min.", "r²SCAN+U single point (18 atoms, 48 k-points, spin-polarised): 55 s on 4 vCPUs (Intel Xeon).", "r²SCAN+U relaxation in a fixed cell, 8 runs (spin-polarised): from 22 s (18 atoms, 48 k-points, 5 steps) to 8.1 min (90 atoms, 6 k-points, cell with vacuum, 8 steps) on 16 vCPUs, summing to 20 min.", "r²SCAN+U single point with band energies, 2 runs (12 k-points, spin-polarised, cell with vacuum): 2.1 min (54 atoms, bands at 29 k-points) and 5.2 min (90 atoms, bands at 22 k-points) on 16 vCPUs (AMD EPYC).", "r²SCAN+U single point with band energies (18 atoms, 36 k-points, bands at 1 k-point, spin-polarised): 30 s on 4 vCPUs (Intel Xeon).", "HSE06 single point with band energies (18 atoms, 36 k-points, bands at 4 k-points, spin-polarised): 54 s on 16 vCPUs (AMD EPYC).", "HSE06 single point (54 atoms, 6 k-points, spin-polarised, cell with vacuum): 2.4 h on 16 vCPUs (AMD EPYC).", "Together these used 54 vCPU-hours.", "These runs were for 3 cuts of its faces together."]}}